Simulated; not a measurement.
{"formula": "CoV2O6", "space_group": "P-1", "property": "refractive index and optical absorption", "method": {"name": "r²SCAN+U by independent particles, moved to HSE06's gap, without excitons, local fields, phonons or spin–orbit coupling", "program": "dft", "known_error": "We have no test on magnets, and in our tests on 54 other crystals with direct gaps over 1.2 eV, it missed the refractive index measured below the gap by 3% on average."}, "notes": ["In a magnet one shift for all transitions is crude, and those within an ion's own shell, which colour many such crystals, are missing.", "The onsets share the error of HSE06's gap. In our tests on 44 magnetic insulators of 3d metals, HSE06 missed the measured gap, mostly an edge of absorption, by 0.7 eV on average, and was usually too wide.", "Coordinates of k are in the reciprocal axes of the conventional cell.", "The remaining notes are on the crystal's structure and ground state.", "In our tests on oxides, the gap in r²SCAN with a U missed measured ones by 0.5 eV on average, and was about as often too wide as too narrow.", "r²SCAN+U can choose the wrong magnetic order, or give one to a crystal that really has none."], "caution": "The crystal's structure or ground state is in some doubt; see the notes after the results.", "structure": {"cell": {"a": 4.799, "b": 7.198, "c": 8.866, "alpha": 102.11, "beta": 90.15, "gamma": 93.88}, "sites": [["Co", "1a", 0, 0, 0], ["Co", "2i", 0.0137, 0.0143, 0.6671], ["V", "2i", 0.1196, 0.5823, 0.7632], ["V", "2i", 0.4545, 0.7121, 0.1066], ["V", "2i", 0.4583, 0.7122, 0.4687], ["O", "2i", 0.1076, 0.8211, 0.8009], ["O", "2i", 0.172, 0.8446, 0.1405], ["O", "2i", 0.173, 0.8438, 0.48], ["O", "2i", 0.2029, 0.5237, 0.2536], ["O", "2i", 0.2981, 0.5252, 0.5858], ["O", "2i", 0.2976, 0.5273, 0.9224], ["O", "2i", 0.3412, 0.1686, 0.3936], ["O", "2i", 0.3443, 0.1676, 0.9897], ["O", "2i", 0.3654, 0.2171, 0.7011]], "relaxed_in": "r²SCAN+U (U = 2.3 eV on Co and 1 eV on V)", "starting_structure": "a measured one from the Crystallography Open Database"}, "values": {"refractive_index_at_long_wavelengths": 2.42, "electronic_permittivity": 5.85, "refractive_index_at_589_nm": 2.59, "refractive_index_at_589_nm_by_polarisation": {"at 26° from c": 2.5, "at 21° from b": 2.53, "at 14° from a": 2.73}, "birefringence_at_long_wavelengths": 0.172, "birefringence_at_589_nm": 0.229, "abbe_number": 9.4, "onset_of_direct_absorption_at_1_per_μm_eV": 2.88, "onset_above_band_gap_eV": 0.21, "onset_of_direct_absorption_at_10_per_μm_eV": 3.27, "direct_absorption_at_589_nm_per_μm": 0, "efficiency_of_an_ideal_solar_cell_0.5_μm_thick_by_direct_absorption_percent": 5.5}, "ground_state": {"method": "r²SCAN+U", "program": "dft", "energy_above_hull_meV_per_atom": 0, "magnetic_order": "ferromagnetic", "kind_of_order_is_decided_in_this_method": false}, "notes_on_the_results": {"notes": ["Every transition is moved up by 0.79 eV, which makes the least direct gap 2.85 eV, as in HSE06. The band gap in HSE06 is 2.66 eV, and without a phonon or the flip of a spin nothing is absorbed between the two.", "The transition across r²SCAN+U's least direct gap, at a point near k = (0.5, −0.14, 0.17), is weak: its Kane energy 2|p|²/m is 0.05 eV, as a mean over polarisations. The first transition at that point whose mean Kane energy is 1 eV or more lies 1.56 eV higher.", "Some polarisation reaches 1 per μm at 2.85 eV, and at 2.99 eV all of them do, a spread of 0.14 eV. The first polarisation lies at 38° from b and the last at 43° from a, 88° apart.", "Up to 10 eV, the mean ε₂, smoothed, has peaks of 6.5 at 4.6 eV and 6.7 at 6.1 eV.", "Sunlight (AM1.5G) offers 4.4 mA/cm² above the band gap of 2.66 eV, of which a film 500 nm thick on a mirror, with no reflection at its front, absorbs 2.5 by direct transitions. With only the radiative loss of a perfect absorber with that gap, a film's efficiency would be 5.5%.", "The remaining notes are on the crystal's structure and ground state.", "The magnetic order is undecided, since the lowest states are too close to rank with confidence."]}, "run_times": {"this_property": ["HSE06 single point with band energies (27 atoms, 30 k-points, bands at 8 k-points, spin-polarised): 2.9 min on 16 vCPUs (AMD EPYC).", "r²SCAN+U single point with independent-particle optics, 2 runs (27 atoms, 160 k-points, spin-polarised): 5.0 min (1 k-point for the optics, 82 empty bands) and 29 min (115 empty bands) on 16 vCPUs (AMD EPYC).", "Together these used 9.9 vCPU-hours."]}}